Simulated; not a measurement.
{"formula": "CrRh2Ir", "space_group": "Amm2", "property": "altermagnetism and spin splitting", "method": {"name": "r²SCAN", "program": "dft", "known_error": "Its classing of a given order agreed with a second analysis for all 137 antiferromagnets in our tests, so it is as sure as the calculated order and structure."}, "notes": ["The values leave out spin–orbit coupling.", "The remaining notes are on the crystal's structure and ground state.", "r²SCAN puts the magnetic metals Cr, Fe and Co too low in energy beside many of their compounds, so one that has been made can seem unstable, most of all where that element is among its competing phases.", "r²SCAN can give a metal moments that are too large, or that the real one lacks, and can choose the wrong order."], "caution": "The crystal's structure or ground state is in some doubt; see the notes after the results.", "structure": {"cell": {"a": 4.301, "b": 5.407, "c": 9.337}, "sites": [["Cr", "2a", 0, 0, 0], ["Cr", "2b", 0.5, 0, 0.3325], ["Rh", "2a", 0, 0, 0.4978], ["Rh", "2b", 0.5, 0, 0.8339], ["Rh", "4d", 0, 0.248, 0.2506], ["Ir", "4e", 0.5, 0.2478, 0.0819]], "relaxed_in": "r²SCAN", "starting_structure": "a calculated one from the Open Quantum Materials Database"}, "values": {"is_altermagnet": false, "largest_spin_moment_within_a_sphere_μB": 2.41}, "ground_state": {"method": "r²SCAN", "program": "dft", "energy_above_hull_meV_per_atom": 27, "magnetic_order": "antiferromagnetic"}, "notes_on_the_results": {"notes": ["In the calculated order, spins are opposed in half of the Cr1–Cr2 pairs at 3.78 Å and in half at 3.79 Å. An element's sites are numbered as they come in the structure. The real crystal's pattern can be another.", "It isn't an altermagnet, since a translation takes one spin's atoms to the other's, which makes the two spins' bands the same at every k-point. None of the orders that were searched is one.", "The remaining notes are on the crystal's structure and ground state.", "In its magnetic order, a distortion shifts atoms by up to 0.02 Å, which is averaged out in the structure that is given."]}}